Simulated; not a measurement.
{"formula": "Ag2PdF4", "space_group": "I4/mmm", "property": "refractive index and optical absorption", "method": {"name": "r²SCAN by independent particles, moved to HSE06's gap, without excitons, local fields, phonons or spin–orbit coupling", "program": "dft", "known_error": "In our tests on 54 crystals with direct gaps over 1.2 eV, it missed the refractive index measured below the gap by 3% on average, while Abbe numbers were about a quarter too high, and absorption near the edge was often only half the measured."}, "notes": ["If this gap lies between the filled and the empty d levels of Pd, excitations within that shell can absorb light far below it.", "The onsets share the error of HSE06's gap. We have no test on such crystals, and in our tests on nine compounds of Pd, Pt or Ir without moments, none an oxide, fluoride or chloride, HSE06 missed the measured gap by 0.3 eV on average, either way.", "Coordinates of k are in the reciprocal axes of the conventional cell.", "The remaining notes are on the crystal's structure and ground state.", "r²SCAN puts Cu's and Ag's filled d levels too high, so such a compound's gap is typically 1 to 2 eV too narrow, and can close."], "caution": "Some of these results are doubtful; see the notes after them.", "values": {"refractive_index_at_long_wavelengths": 1.79, "electronic_permittivity": 3.21, "refractive_index_at_589_nm": 1.83, "refractive_index_at_589_nm_by_polarisation": {"across c": 1.85, "along c": 1.79}, "birefringence_at_long_wavelengths": 0.059, "birefringence_at_589_nm": 0.06, "abbe_number": 27, "onset_of_direct_absorption_at_1_per_μm_eV": 3.87, "onset_above_band_gap_eV": 0.57, "onset_of_direct_absorption_at_10_per_μm_eV": 3.97, "direct_absorption_at_589_nm_per_μm": 0, "efficiency_of_an_ideal_solar_cell_0.5_μm_thick_by_direct_absorption_percent": 0.2}, "structure": {"cell": {"a": 5.867, "c": 6.097}, "sites": [["Ag", "4d", 0, 0.5, 0.25], ["Pd", "2a", 0, 0, 0], ["F", "8h", 0.2377, 0.2377, 0]], "relaxed_in": "r²SCAN", "starting_structure": "a calculated one from the Alexandria database"}, "ground_state": {"method": "r²SCAN", "program": "dft", "energy_above_hull_meV_per_atom": 39, "magnetic_order": "none"}, "notes_on_the_results": {"notes": ["Every transition is moved up by 1.54 eV, which makes the least direct gap 3.64 eV, as in HSE06. The band gap in HSE06 is 3.30 eV, and without phonons nothing is absorbed between the two.", "The transition across r²SCAN's least direct gap, at the zone-boundary point k = (0.5, 0.5, 0), is forbidden or nearly so: its Kane energy 2|p|²/m is under 0.01 eV. No transition at that point up to 3.0 eV higher has a mean Kane energy of 1 eV.", "The polarisations' onsets lie close together: their spread, from where one reaches 1 per μm to where all do, is 0.03 eV.", "Up to 11 eV, the mean ε₂, smoothed by 0.1 eV, has peaks of 0.97 at 4.1 eV, 7.9 at 7.5 eV and 2.6 at 9.6 eV.", "Spin–orbit coupling, which is left out, narrows the band gap by 0.06 eV, and may move the onsets by as much.", "The remaining notes are on the crystal's structure and ground state.", "The crystal lies 39 meV per atom above another structure of this formula, one built by analogy with a form of Ag₂NiF₄, in space group P2_1/c."]}, "run_times": {"this_property": ["HSE06 single point with band energies (7 atoms, 5×5×5 k-mesh, bands at 5 k-points): 11 s on 16 vCPUs (AMD EPYC).", "r²SCAN single point with independent-particle optics (7 atoms, 192 k-points, 48-point k-mesh for the optics, 70 bands, k·p interpolation between the k-points): 31 s on 4 vCPUs (AMD EPYC).", "r²SCAN single point with independent-particle optics (7 atoms, 192 k-points, 1 k-point for the optics, 16 empty bands): 6 s on 4 vCPUs (AMD EPYC).", "Together these used 5.4 vCPU-minutes."]}}